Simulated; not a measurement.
{"formula": "CsHoZnSe3", "space_group": "Cmcm", "property": "lattice thermal conductivity", "of": {"temperature_K": 600}, "method": {"name": "the phonons' Boltzmann equation with three-phonon, four-phonon and isotope scattering, and wave-like tunnelling between branches, on forces from r²SCAN+rVV10", "program": "Our DFT code, phono3py 4.13 and FourPhonon 1.3, with our own scripts for the force constants", "known_error": "In our test of r²SCAN near 300 K on 7 crystals with such strongly damped phonons, it was typically a factor of 1.4 from the measured value, and mostly too low."}, "notes": ["The conductivity is a mean over directions, for the perfect lattice as it is at 0 K, whether or not that survives to this temperature.", "The force constants were fitted to the forces in 118 randomly displaced supercells, with Born charges found by perturbation theory in our DFT code with r²SCAN.", "The strongest bonds set the cubic forces' share, which says little of a loosely held atom.", "The carriers' medians are weighted by the heat that each mode carries, and that of the free path needn't be the product of the other two. These medians follow whichever modes still carry the heat, so more scattering can raise them.", "The carriers' speed along a direction is only its part that way, and the figures that name no direction are of the mean.", "Branches are counted from the lowest at each wavevector.", "The phonons' mesh has 750 wavevectors, and a listed mode's share of the heat is that of all its equivalent wavevectors together. The modes nearest Γ also stand for the longer waves that the mesh misses, so their shares, and those of the lowest frequencies, depend on the mesh. The four-phonon rates are sampled at random, so the lifetime and share of a mode that is scattered mostly that way can be far off.", "Tunnelling between branches is in the conductivity, and is left out of the shares of the heat and of the medians.", "The 4f levels of Ho, which scatter phonons and hold heat in a real crystal, are left out.", "An element's sites are numbered in the order in which the structure lists them.", "Wavevectors q are in the reciprocal axes of the conventional cell. After ≡ comes the shortest equivalent one.", "Our tests of these vibrations against measurement had no crystal with a partly filled 4f shell in the core.", "The remaining notes are on the crystal's structure and ground state.", "Ho is calculated as trivalent, with its 4f electrons held in the core, so their moment and levels are left out. Its PAW file is pslibrary's, regenerated with an added f projector that was set by agreement with VASP.", "The gap in r²SCAN+rVV10 is usually too narrow, but the 4f levels that are left out, above all Pr's and Tb's, can really lie inside a wide gap, and make the real one narrower still."], "caution": "Some of these results are doubtful; see the notes after them.", "structure": {"cell": {"a": 4.105, "b": 15.796, "c": 10.836}, "sites": [["Cs", "4c", 0, 0.2588, 0.25], ["Ho", "4a", 0, 0, 0], ["Zn", "4c", 0, 0.5407, 0.25], ["Se", "4c", 0, 0.946, 0.25], ["Se", "8f", 0, 0.3813, 0.5572]], "relaxed_in": "r²SCAN+rVV10", "starting_structure": "a measured one from the Crystallography Open Database"}, "values": {"conductivity_W_per_m_K": 0.78, "conductivity_by_axis_W_per_m_K": {"a": 1.2, "b": 0.35, "c": 0.74}, "isotopically_pure_conductivity_W_per_m_K": 0.78, "conductivity_in_100_nm_grains_W_per_m_K": 0.68, "conductivity_by_axis_within_one_100_nm_grain_W_per_m_K": {"a": 1.1, "b": 0.3, "c": 0.67}, "frequency_below_which_heat_is_carried_in_100_nm_grains_cm-1": {"50%": 44, "90%": 134}, "percent_of_heat_by_the_lowest_three_branches_in_100_nm_grains": 49, "lattice_thermal_diffusivity_mm2_per_s": 0.55, "isochoric_heat_capacity_MJ_per_m3_K": 1.4, "heat_carriers": {"median_free_path_nm": 6.9, "median_speed_km_per_s": 1.5, "median_lifetime_ps": 4.8, "percent_of_heat_capacity_that_carries_half_the_heat": 2.1}, "heat_carriers_along_the_best_direction": {"median_speed_km_per_s": 1.3, "median_lifetime_ps": 4.4, "percent_of_heat_capacity_that_carries_half_the_heat": 1.7}, "heat_carriers_along_the_worst_direction": {"median_speed_km_per_s": 1.1, "median_lifetime_ps": 7.7, "percent_of_heat_capacity_that_carries_half_the_heat": 0.3}, "frequency_below_which_heat_is_carried_cm-1": {"50%": 39, "90%": 105}, "percent_of_heat_by_frequency_cm-1": {"0 to 20": 21, "20 to 40": 31, "40 to 60": 22, "60 to 80": 10, "80 to 100": 5, "100 to 120": 2, "120 to 140": 2, "140 to 160": 2, "over 160": 5}, "percent_of_heat_by_branch": {"1": 13, "2": 18, "3": 23, "4": 8, "5": 5, "6": 2, "7 to 36": 29}, "modes_that_carry_the_most_heat": [{"branch": 3, "at": "q = (1/15, 0, 0)", "equivalent_wavevectors": 2, "frequency_cm-1": 19, "speed_km_per_s": 3.5, "lifetime_ps": 36, "percent_of_heat": 3.9}, {"branch": 3, "at": "q = (1/15, 1/5, 0)", "equivalent_wavevectors": 4, "frequency_cm-1": 22, "speed_km_per_s": 3.3, "lifetime_ps": 11, "percent_of_heat": 1.8}, {"branch": 2, "at": "q = (0, 0, 1/5)", "equivalent_wavevectors": 2, "frequency_cm-1": 13, "speed_km_per_s": 2.0, "lifetime_ps": 38, "percent_of_heat": 1.6}, {"branch": 3, "at": "q = (0, 1/5, 0)", "equivalent_wavevectors": 2, "frequency_cm-1": 11, "speed_km_per_s": 2.6, "lifetime_ps": 37, "percent_of_heat": 1.5}, {"branch": 2, "at": "q = (1/15, 0, 1/5)", "equivalent_wavevectors": 4, "frequency_cm-1": 19, "speed_km_per_s": 2.2, "lifetime_ps": 20, "percent_of_heat": 1.5}, {"branch": 2, "at": "q = (1/15, 0, 0)", "equivalent_wavevectors": 2, "frequency_cm-1": 11, "speed_km_per_s": 2.1, "lifetime_ps": 38, "percent_of_heat": 1.5}, {"branch": 2, "at": "q = (1/15, 1/5, 1/5)", "equivalent_wavevectors": 8, "frequency_cm-1": 21, "speed_km_per_s": 2.1, "lifetime_ps": 12, "percent_of_heat": 1.4}, {"branch": 3, "at": "q = (1/15, 1/5, 1/5)", "equivalent_wavevectors": 8, "frequency_cm-1": 29, "speed_km_per_s": 2.7, "lifetime_ps": 6.4, "percent_of_heat": 1.3}], "heat_capacity_weighted_anharmonic_linewidth_percent_of_frequency": 4.4, "cubic_forces_at_classical_thermal_displacements_percent_of_harmonic": 29, "four_phonon_percent_of_heat_carrying_phonons_scattering": 22, "tunnelling_percent_of_conductivity": 14}, "ground_state": {"method": "r²SCAN+rVV10", "program": "our DFT code", "energy_above_hull_meV_per_atom": 0, "magnetic_order_without_4f_moments": "none"}, "notes_on_the_results": {"notes": ["The conductivity would be 29% higher without four-phonon scattering, and 1% lower in the relaxation-time approximation.", "Our own correction for the longest sound waves, which phono3py's mesh samples poorly, gives 8% of the conductivity.", "The grains' walls are taken to scatter every phonon. The conductivity in grains includes 0.11 W/(m K) of tunnelling, which was calculated again with the walls' scattering added to the modes' widths. The values by axis within one grain include tunnelling.", "Tunnelling isn't calculated again for the mean values without four-phonon scattering and with one isotope of each element, but is held at 0.11 W/(m K).", "By the fitted force constants, the lowest optical mode at Γ is 37 cm⁻¹, with 40% of its kinetic energy on Cs, 33% on Ho and 26% on Se (17% on Se2); and the lowest mode of the waves that double the cell, at the zone-boundary point q = (1, 0, 0) ≡ (0, 1, 0), is 21 cm⁻¹, moving the atoms mostly along c, with 45% of its kinetic energy on Se (26% on Se2 and 19% on Se1), 39% on Ho and 13% on Zn. Under 40 cm⁻¹ the fit can be off by tens of cm⁻¹, and can hide a weak instability. A mode can be low because its atoms are heavy, so these shares needn't show which atom is held most loosely.", "At 600 K its phonons are strongly damped. Heat then also shifts their frequencies, which is left out, and can change the value by a third or more.", "A separate calculation of its harmonic spectrum, by frozen waves, found no imaginary mode at its own wavevectors."]}, "run_times": {"this_property": ["Drawing of randomly displaced supercells: 2 s on 4 vCPUs (AMD EPYC).", "Our DFT code, r²SCAN+rVV10 single point, 122 runs: from 8 s (36 atoms, 2×2×2 k-mesh) to 72 s (60 atoms, 18 k-points) on 16 vCPUs (AMD EPYC), summing to 44 min.", "Our DFT code, r²SCAN DFPT permittivity and Born charges with their ground state (12 atoms, 81 k-points, 768-point k-mesh for the field's response in a reduced basis): 4.8 min on 16 vCPUs (AMD EPYC).", "phono3py and FourPhonon, phonon Boltzmann transport with three-phonon scattering and randomly sampled four-phonon processes, after a fit of force constants to given forces (12 atoms, 750 three-phonon q-points): 4.3 min on 16 vCPUs (AMD EPYC).", "Together these used 14 vCPU-hours."]}}